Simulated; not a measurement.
{"formula": "LiSi2BO6", "space_group": "Ibam", "property": "orbital make-up of the electronic states", "method": {"name": "r²SCAN, with Löwdin's projections of the states", "program": "our DFT code", "known_error": "In our tests on 61 crystals, our DFT code and VASP agreed within 0.05 eV on a centre and 1 point on a share nine times in ten, but another choice of orbitals often changes a share by 10 to 60% of itself, and typically moves a centre by 0.1 eV, or by 0.3 for an early metal's d and 0.7 for a metal's p."}, "notes": ["Our DFT code projects the states on free atoms' orbitals, made orthogonal by Löwdin's method, and our own script averages over energy, so counts and shares are approximate.", "A shell's centre is the mean energy of the middle 80% of its filled states, over all its element's atoms, and its marks are the means around their 10% and 90% points. Its count includes its share of the bonds, so a formally empty shell has one too.", "What a shell has below the lowest energy that is counted, as in the 2s bands of N, O and F, is left out, so its count can be short.", "Energies are from the valence-band top, and states are counted down to −12 eV. A shell may have gaps between its marks, so its centre is a mean and needn't be a level. Weight in a distant band can pull a mark far out, and the centre too.", "The shares of the highest filled and the lowest empty state are means over any states that are degenerate with them. Those within 0.3 eV can differ, since a flatter band nearby can outweigh that state.", "The remaining notes are on the crystal's structure and ground state.", "The gap in r²SCAN is typically 20 to 30% too narrow, by our tests."], "caution": "Some of these results are doubtful; see the notes after them.", "values": {"filled_shells": {"Si 3p": {"electrons_per_atom": 0.9, "centre_eV": -5.03, "lower_mark_eV": -7.5, "upper_mark_eV": -2.2}, "B 2p": {"electrons_per_atom": 1.1, "centre_eV": -5.84, "lower_mark_eV": -7.9, "upper_mark_eV": -3.9}, "O 2p": {"electrons_per_atom": 5.2, "centre_eV": -3.14, "lower_mark_eV": -7.4, "upper_mark_eV": -0.8}}, "shares_within_0.3_eV_of_the_valence_band_top_percent": {"O 2p": 99, "the rest": 1}, "shares_within_0.3_eV_of_the_conduction_band_bottom_percent": {"Si 3p": 3, "O 2p": 2, "the rest": 95}, "shares_of_the_highest_filled_state_percent": {"O 2p": 99, "the rest": 1}, "shares_of_the_lowest_empty_state_percent": {"Si 3p": 1, "O 2p": 1, "the rest": 98}}, "structure": {"cell": {"a": 5.05, "b": 10.49, "c": 8.563}, "sites": [["Li", "4a", 0, 0, 0.25], ["Si", "8j", 0.2025, 0.3372, 0], ["B", "4b", 0.5, 0, 0.25], ["O", "8j", -0.0018, 0.7821, 0], ["O", "16k", 0.1815, 0.4226, 0.1559]], "relaxed_in": "r²SCAN", "starting_structure": "a calculated one from the Alexandria database"}, "ground_state": {"method": "r²SCAN", "program": "our DFT code", "energy_above_hull_meV_per_atom": 13, "magnetic_order": "none"}, "notes_on_the_results": {"notes": ["The rest of the states lies in shells that aren't named, such as most elements' outer s, or in no orbital, as between the atoms. At the conduction-band bottom it is so large that the named shells are a poor description. Most metals' empty p shells aren't projected on, so their neighbours' counts and shares take in part of that weight.", "The remaining notes are on the crystal's structure and ground state.", "Another structure of this formula, a measured one (COD 1511474) in space group P2_1, lies 12 meV per atom below the crystal."]}, "run_times": {"this_property": ["Our DFT code, r²SCAN single point with density of states (20 atoms, 6×6×6 k-mesh, 13×13×13 k-mesh for the density of states): 1.8 min on 16 vCPUs (Intel Xeon)."]}}